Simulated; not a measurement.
{"formula": "KGeBr3", "space_group": "P2_1/m", "property": "orbital make-up of the electronic states", "method": {"name": "r²SCAN+rVV10, with Löwdin's projections of the states", "program": "our DFT code", "known_error": "In our tests on 61 crystals, our DFT code and VASP agreed within 0.05 eV on a centre and 1 point on a share nine times in ten, but another choice of orbitals often changes a share by 10 to 60% of itself, and typically moves a centre by 0.1 eV, or by 0.3 for an early metal's d and 0.7 for a metal's p."}, "notes": ["Our DFT code projects the states on free atoms' orbitals, made orthogonal by Löwdin's method, and our own script averages over energy, so counts and shares are approximate.", "A shell's centre is the mean energy of the middle 80% of its filled states, over all its element's atoms, and its marks are the means around their 10% and 90% points. Its count includes its share of the bonds, so a formally empty shell has one too.", "Energies are from the valence-band top, and states are counted down to −17 eV. A shell may have gaps between its marks, so its centre is a mean and needn't be a level. Weight in a distant band can pull a mark far out, and the centre too.", "The shares of the highest filled and the lowest empty state are means over any states that are degenerate with them. Those within 0.3 eV can differ, since a flatter band nearby can outweigh that state.", "The rest of the states lies in shells that aren't named, such as most elements' outer s, or in no orbital, as between the atoms. Most metals' empty p shells aren't projected on, so their neighbours' counts and shares take in part of that weight.", "These states are calculated without spin–orbit coupling, which would split Br 4p.", "The remaining notes are on the crystal's structure and ground state.", "The gap of a halide in r²SCAN+rVV10 is typically 25 to 35% too narrow, by our tests."], "structure": {"cell": {"a": 5.921, "b": 7.289, "c": 7.709, "beta": 105.79}, "sites": [["K", "2e", 0.1814, 0.25, 0.2981], ["Ge", "2e", 0.4328, 0.25, 0.8958], ["Br", "2e", 0.8451, 0.25, 0.8747], ["Br", "4f", 0.3074, 0.5042, 0.6749]], "relaxed_in": "r²SCAN+rVV10", "starting_structure": "a calculated one from the Materials Project"}, "values": {"filled_shells": {"K 3p": {"electrons_per_atom": 6.0, "centre_eV": -12.49, "lower_mark_eV": -12.5, "upper_mark_eV": -12.4}, "Ge 4s": {"electrons_per_atom": 1.8, "centre_eV": -5.82, "lower_mark_eV": -10.1, "upper_mark_eV": -0.2}, "Ge 4p": {"electrons_per_atom": 1.8, "centre_eV": null, "lower_mark_eV": null, "upper_mark_eV": -0.4}, "Br 4p": {"electrons_per_atom": 5.4, "centre_eV": -1.82, "lower_mark_eV": -3.7, "upper_mark_eV": -0.7}}, "shares_within_0.3_eV_of_the_valence_band_top_percent": {"Br 4p": 65, "Ge 4s": 19, "Ge 4p": 15, "the rest": 1}, "shares_within_0.3_eV_of_the_conduction_band_bottom_percent": {"Ge 4p": 63, "Br 4p": 19, "Ge 4s": 4, "the rest": 14}, "shares_of_the_highest_filled_state_percent": {"Br 4p": 60, "Ge 4s": 22, "Ge 4p": 16, "the rest": 1}, "shares_of_the_lowest_empty_state_percent": {"Ge 4p": 59, "Br 4p": 17, "Ge 4s": 6, "the rest": 17}}, "ground_state": {"method": "r²SCAN+rVV10", "program": "our DFT code", "energy_above_hull_meV_per_atom": 0, "magnetic_order": "none"}, "notes_on_the_results": {"notes": ["Part of Ge 4p lies far down, among the s bands, which pull its lower mark down to −13.3 eV, and can pull its centre too, which comes out at −3.56 eV, so neither is given as a value.", "The highest energy at which K 3p holds most of the states is −12.38 eV, and the next band begins 4.90 eV above that."]}, "run_times": {"this_property": ["Our DFT code, r²SCAN+rVV10 single point with density of states (10 atoms, 80 k-points, 640-point k-mesh for the density of states): 38 s on 16 vCPUs (Intel Xeon)."]}}